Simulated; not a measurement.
{"series": "on hydroxylated β-Ga₂O₃(010), with 5.8 terminal OH and 5.8 bridging OH per nm²: first GaL₃ binds at O–H and loses L as HL; then the grafted group loses L as HL to another O–H; and in this step H₂O replaces the grafted group's L with OH, releasing HL", "what_changes": "the ligand L", "about": "These values are gathered from the members' own records, and the series may have further members that aren't given here. A pair of members is compared in the methods that have both. The methods disagree on it if two put it in opposite orders, each by more than any stated margin, and it's otherwise too close to tell if one is within that margin. Signs are counted likewise. A percentage is null where the mean size is within the margin. Agreement between methods doesn't show that they're right.", "quantities": [{"quantity": "the barrier from the lowest earlier minimum on the surface to the saddle, in eV", "methods_and_checks": ["Plane-wave PAW DFT on slabs in the DFT code, with no zero-point terms. A learned potential proposed the structures, r²SCAN+rVV10 converged them, and any other method is a single point on those. This sort of step missed our check against measurements. Against 4 measured apparent activation energies, of silanes with silica's OH and of water with Al–CH₃, with zero-point terms added, r²SCAN+rVV10 was off by 0.27 eV on average (31% of their mean size), and too low in 2. On the same structures the error was 0.26 eV (30%) in HSE06-D3(BJ), 0.28 eV (33%) in rev-vdW-DF2, 0.48 eV (56%) in RPBE. Of 5 differences over 0.3 eV between those cases, r²SCAN+rVV10 had the right sign in 3, and was off by 0.45 eV (55%) on average. One reference was measured in supercritical CO₂, and one is our slope through two measured rates. No barrier of a metal precursor, or on a nitride, was checked. As a rough test of energies, one molecule's ligand exchanges in r²SCAN+rVV10 released this share of a whole cycle's measured heat, which includes the film's condensation: 72% for Al₂O₃. RPBE has no dispersion term, so can put a state that dispersion binds, as it does a large adsorbed molecule, far too high. The methods' agreement is therefore also counted without it."], "members": [{"member": "Et", "note": "Its own record lists a doubt. It counts from the gas bound at another site.", "r²SCAN+rVV10": 1.37, "HSE06-D3(BJ)": 1.46, "rev-vdW-DF2": 1.39, "RPBE": 1.52, "ωB97M-V": 1.5}, {"member": "Me", "note": "Its own record lists a doubt. It counts from the gas bound at another site.", "r²SCAN+rVV10": 1.48, "HSE06-D3(BJ)": 1.56, "rev-vdW-DF2": 1.48, "RPBE": 1.46, "ωB97M-V": 1.62}], "agreement": {"margin": 0.03, "all methods but RPBE": {"on_each_member's_sign": {"agree": 2, "disagree": 0}, "on_each_pair's_order": {"agree": 1, "disagree": 0}}, "all methods": {"on_each_member's_sign": {"agree": 2, "disagree": 0}, "on_each_pair's_order": {"agree": 0, "disagree": 1}}, "HSE06-D3(BJ) against r²SCAN+rVV10": {"on_each_member's_sign": {"agree": 2, "disagree": 0}, "on_each_pair's_order": {"agree": 1, "disagree": 0}, "mean_difference": 0.085, "mean_absolute_difference_as_percent_of_the_mean_size": 6.0, "mean_absolute_difference_in_changes_between_members_as_percent_of_their_mean_size": 9.1}, "rev-vdW-DF2 against r²SCAN+rVV10": {"on_each_member's_sign": {"agree": 2, "disagree": 0}, "on_each_pair's_order": {"agree": 1, "disagree": 0}, "mean_difference": 0.01, "mean_absolute_difference_as_percent_of_the_mean_size": 0.7, "mean_absolute_difference_in_changes_between_members_as_percent_of_their_mean_size": 18.2}, "ωB97M-V against r²SCAN+rVV10": {"on_each_member's_sign": {"agree": 2, "disagree": 0}, "on_each_pair's_order": {"agree": 1, "disagree": 0}, "mean_difference": 0.135, "mean_absolute_difference_as_percent_of_the_mean_size": 9.5, "mean_absolute_difference_in_changes_between_members_as_percent_of_their_mean_size": 9.1}, "RPBE against r²SCAN+rVV10": {"on_each_member's_sign": {"agree": 2, "disagree": 0}, "on_each_pair's_order": {"agree": 0, "disagree": 1}, "mean_difference": 0.065, "mean_absolute_difference_as_percent_of_the_mean_size": 6.0, "mean_absolute_difference_in_changes_between_members_as_percent_of_their_mean_size": 154.5}}}, {"quantity": "the largest rise on the whole way from the reactants to the products, any desorption included, in eV", "methods_and_checks": ["Plane-wave PAW DFT on slabs in the DFT code, with no zero-point terms. A learned potential proposed the structures, r²SCAN+rVV10 converged them, and any other method is a single point on those. This sort of step missed our check against measurements. Against 4 measured apparent activation energies, of silanes with silica's OH and of water with Al–CH₃, with zero-point terms added, r²SCAN+rVV10 was off by 0.27 eV on average (31% of their mean size), and too low in 2. On the same structures the error was 0.26 eV (30%) in HSE06-D3(BJ), 0.28 eV (33%) in rev-vdW-DF2, 0.48 eV (56%) in RPBE. Of 5 differences over 0.3 eV between those cases, r²SCAN+rVV10 had the right sign in 3, and was off by 0.45 eV (55%) on average. One reference was measured in supercritical CO₂, and one is our slope through two measured rates. No barrier of a metal precursor, or on a nitride, was checked. As a rough test of energies, one molecule's ligand exchanges in r²SCAN+rVV10 released this share of a whole cycle's measured heat, which includes the film's condensation: 72% for Al₂O₃. RPBE has no dispersion term, so can put a state that dispersion binds, as it does a large adsorbed molecule, far too high. The methods' agreement is therefore also counted without it."], "members": [{"member": "Et", "note": "Its own record lists a doubt. It counts from the gas bound at another site.", "r²SCAN+rVV10": 1.37, "HSE06-D3(BJ)": 1.46, "rev-vdW-DF2": 1.39, "RPBE": 1.52, "ωB97M-V": 1.5}, {"member": "Me", "note": "Its own record lists a doubt. It counts from the gas bound at another site.", "r²SCAN+rVV10": 1.48, "HSE06-D3(BJ)": 1.56, "rev-vdW-DF2": 1.48, "RPBE": 1.46, "ωB97M-V": 1.62}], "agreement": {"margin": 0.03, "all methods but RPBE": {"on_each_member's_sign": {"agree": 2, "disagree": 0}, "on_each_pair's_order": {"agree": 1, "disagree": 0}}, "all methods": {"on_each_member's_sign": {"agree": 2, "disagree": 0}, "on_each_pair's_order": {"agree": 0, "disagree": 1}}, "HSE06-D3(BJ) against r²SCAN+rVV10": {"on_each_member's_sign": {"agree": 2, "disagree": 0}, "on_each_pair's_order": {"agree": 1, "disagree": 0}, "mean_difference": 0.085, "mean_absolute_difference_as_percent_of_the_mean_size": 6.0, "mean_absolute_difference_in_changes_between_members_as_percent_of_their_mean_size": 9.1}, "rev-vdW-DF2 against r²SCAN+rVV10": {"on_each_member's_sign": {"agree": 2, "disagree": 0}, "on_each_pair's_order": {"agree": 1, "disagree": 0}, "mean_difference": 0.01, "mean_absolute_difference_as_percent_of_the_mean_size": 0.7, "mean_absolute_difference_in_changes_between_members_as_percent_of_their_mean_size": 18.2}, "ωB97M-V against r²SCAN+rVV10": {"on_each_member's_sign": {"agree": 2, "disagree": 0}, "on_each_pair's_order": {"agree": 1, "disagree": 0}, "mean_difference": 0.135, "mean_absolute_difference_as_percent_of_the_mean_size": 9.5, "mean_absolute_difference_in_changes_between_members_as_percent_of_their_mean_size": 9.1}, "RPBE against r²SCAN+rVV10": {"on_each_member's_sign": {"agree": 2, "disagree": 0}, "on_each_pair's_order": {"agree": 0, "disagree": 1}, "mean_difference": 0.065, "mean_absolute_difference_as_percent_of_the_mean_size": 6.0, "mean_absolute_difference_in_changes_between_members_as_percent_of_their_mean_size": 154.5}}}, {"quantity": "the saddle's energy from the gas, in eV", "methods_and_checks": ["Plane-wave PAW DFT on slabs in the DFT code, with no zero-point terms. A learned potential proposed the structures, r²SCAN+rVV10 converged them, and any other method is a single point on those. This sort of step missed our check against measurements. Against 4 measured apparent activation energies, of silanes with silica's OH and of water with Al–CH₃, with zero-point terms added, r²SCAN+rVV10 was off by 0.27 eV on average (31% of their mean size), and too low in 2. On the same structures the error was 0.26 eV (30%) in HSE06-D3(BJ), 0.28 eV (33%) in rev-vdW-DF2, 0.48 eV (56%) in RPBE. Of 5 differences over 0.3 eV between those cases, r²SCAN+rVV10 had the right sign in 3, and was off by 0.45 eV (55%) on average. One reference was measured in supercritical CO₂, and one is our slope through two measured rates. No barrier of a metal precursor, or on a nitride, was checked. As a rough test of energies, one molecule's ligand exchanges in r²SCAN+rVV10 released this share of a whole cycle's measured heat, which includes the film's condensation: 72% for Al₂O₃. RPBE has no dispersion term, so can put a state that dispersion binds, as it does a large adsorbed molecule, far too high. The methods' agreement is therefore also counted without it."], "members": [{"member": "Et", "note": "Its own record lists a doubt.", "r²SCAN+rVV10": 0.15, "HSE06-D3(BJ)": 0.4, "rev-vdW-DF2": 0.39, "RPBE": 1.14, "ωB97M-V": 0.37}, {"member": "Me", "note": "Its own record lists a doubt.", "r²SCAN+rVV10": 0.26, "HSE06-D3(BJ)": 0.51, "rev-vdW-DF2": 0.48, "RPBE": 1.08, "ωB97M-V": 0.49}], "agreement": {"margin": 0.03, "all methods but RPBE": {"on_each_member's_sign": {"agree": 2, "disagree": 0}, "on_each_pair's_order": {"agree": 1, "disagree": 0}}, "all methods": {"on_each_member's_sign": {"agree": 2, "disagree": 0}, "on_each_pair's_order": {"agree": 0, "disagree": 1}}, "HSE06-D3(BJ) against r²SCAN+rVV10": {"on_each_member's_sign": {"agree": 2, "disagree": 0}, "on_each_pair's_order": {"agree": 1, "disagree": 0}, "mean_difference": 0.25, "mean_absolute_difference_as_percent_of_the_mean_size": 122.0, "mean_absolute_difference_in_changes_between_members_as_percent_of_their_mean_size": 0.0}, "rev-vdW-DF2 against r²SCAN+rVV10": {"on_each_member's_sign": {"agree": 2, "disagree": 0}, "on_each_pair's_order": {"agree": 1, "disagree": 0}, "mean_difference": 0.23, "mean_absolute_difference_as_percent_of_the_mean_size": 112.2, "mean_absolute_difference_in_changes_between_members_as_percent_of_their_mean_size": 18.2}, "ωB97M-V against r²SCAN+rVV10": {"on_each_member's_sign": {"agree": 2, "disagree": 0}, "on_each_pair's_order": {"agree": 1, "disagree": 0}, "mean_difference": 0.225, "mean_absolute_difference_as_percent_of_the_mean_size": 109.8, "mean_absolute_difference_in_changes_between_members_as_percent_of_their_mean_size": 9.1}, "RPBE against r²SCAN+rVV10": {"on_each_member's_sign": {"agree": 2, "disagree": 0}, "on_each_pair's_order": {"agree": 0, "disagree": 1}, "mean_difference": 0.905, "mean_absolute_difference_as_percent_of_the_mean_size": 441.5, "mean_absolute_difference_in_changes_between_members_as_percent_of_their_mean_size": 154.5}}}, {"quantity": "the adsorption energy, in eV", "methods_and_checks": ["Plane-wave PAW DFT on slabs in the DFT code, with no zero-point terms. A learned potential proposed the structures, r²SCAN+rVV10 converged them, and any other method is a single point on those. This sort of step missed our check against measurements. Against 4 measured apparent activation energies, of silanes with silica's OH and of water with Al–CH₃, with zero-point terms added, r²SCAN+rVV10 was off by 0.27 eV on average (31% of their mean size), and too low in 2. On the same structures the error was 0.26 eV (30%) in HSE06-D3(BJ), 0.28 eV (33%) in rev-vdW-DF2, 0.48 eV (56%) in RPBE. Of 5 differences over 0.3 eV between those cases, r²SCAN+rVV10 had the right sign in 3, and was off by 0.45 eV (55%) on average. One reference was measured in supercritical CO₂, and one is our slope through two measured rates. No barrier of a metal precursor, or on a nitride, was checked. As a rough test of energies, one molecule's ligand exchanges in r²SCAN+rVV10 released this share of a whole cycle's measured heat, which includes the film's condensation: 72% for Al₂O₃. RPBE has no dispersion term, so can put a state that dispersion binds, as it does a large adsorbed molecule, far too high. The methods' agreement is therefore also counted without it."], "members": [{"member": "Et", "note": "Its own record lists a doubt.", "r²SCAN+rVV10": -1.21, "HSE06-D3(BJ)": -1.05, "rev-vdW-DF2": -1.0, "RPBE": -0.38, "ωB97M-V": -1.13}, {"member": "Me", "note": "Its own record lists a doubt.", "r²SCAN+rVV10": -1.21, "HSE06-D3(BJ)": -1.05, "rev-vdW-DF2": -1.0, "RPBE": -0.38, "ωB97M-V": -1.13}], "agreement": {"margin": 0.03, "all methods but RPBE": {"on_each_member's_sign": {"agree": 2, "disagree": 0}, "on_each_pair's_order": {"agree": 0, "disagree": 0, "too_close_to_tell": 1}}, "all methods": {"on_each_member's_sign": {"agree": 2, "disagree": 0}, "on_each_pair's_order": {"agree": 0, "disagree": 0, "too_close_to_tell": 1}}, "HSE06-D3(BJ) against r²SCAN+rVV10": {"on_each_member's_sign": {"agree": 2, "disagree": 0}, "on_each_pair's_order": {"agree": 0, "disagree": 0, "too_close_to_tell": 1}, "mean_difference": 0.16, "mean_absolute_difference_as_percent_of_the_mean_size": 13.2, "mean_absolute_difference_in_changes_between_members_as_percent_of_their_mean_size": null}, "rev-vdW-DF2 against r²SCAN+rVV10": {"on_each_member's_sign": {"agree": 2, "disagree": 0}, "on_each_pair's_order": {"agree": 0, "disagree": 0, "too_close_to_tell": 1}, "mean_difference": 0.21, "mean_absolute_difference_as_percent_of_the_mean_size": 17.4, "mean_absolute_difference_in_changes_between_members_as_percent_of_their_mean_size": null}, "ωB97M-V against r²SCAN+rVV10": {"on_each_member's_sign": {"agree": 2, "disagree": 0}, "on_each_pair's_order": {"agree": 0, "disagree": 0, "too_close_to_tell": 1}, "mean_difference": 0.08, "mean_absolute_difference_as_percent_of_the_mean_size": 6.6, "mean_absolute_difference_in_changes_between_members_as_percent_of_their_mean_size": null}, "RPBE against r²SCAN+rVV10": {"on_each_member's_sign": {"agree": 2, "disagree": 0}, "on_each_pair's_order": {"agree": 0, "disagree": 0, "too_close_to_tell": 1}, "mean_difference": 0.83, "mean_absolute_difference_as_percent_of_the_mean_size": 68.6, "mean_absolute_difference_in_changes_between_members_as_percent_of_their_mean_size": null}}}, {"quantity": "the reaction energy, in eV", "methods_and_checks": ["Plane-wave PAW DFT on slabs in the DFT code, with no zero-point terms. A learned potential proposed the structures, r²SCAN+rVV10 converged them, and any other method is a single point on those. This sort of step missed our check against measurements. Against 4 measured apparent activation energies, of silanes with silica's OH and of water with Al–CH₃, with zero-point terms added, r²SCAN+rVV10 was off by 0.27 eV on average (31% of their mean size), and too low in 2. On the same structures the error was 0.26 eV (30%) in HSE06-D3(BJ), 0.28 eV (33%) in rev-vdW-DF2, 0.48 eV (56%) in RPBE. Of 5 differences over 0.3 eV between those cases, r²SCAN+rVV10 had the right sign in 3, and was off by 0.45 eV (55%) on average. One reference was measured in supercritical CO₂, and one is our slope through two measured rates. No barrier of a metal precursor, or on a nitride, was checked. As a rough test of energies, one molecule's ligand exchanges in r²SCAN+rVV10 released this share of a whole cycle's measured heat, which includes the film's condensation: 72% for Al₂O₃. RPBE has no dispersion term, so can put a state that dispersion binds, as it does a large adsorbed molecule, far too high. The methods' agreement is therefore also counted without it."], "members": [{"member": "Et", "note": "Its own record lists a doubt.", "r²SCAN+rVV10": -0.87, "HSE06-D3(BJ)": -0.77, "rev-vdW-DF2": -0.74, "RPBE": -0.9, "ωB97M-V": -0.82}, {"member": "Me", "note": "Its own record lists a doubt.", "r²SCAN+rVV10": -0.86, "HSE06-D3(BJ)": -0.76, "rev-vdW-DF2": -0.74, "RPBE": -0.8, "ωB97M-V": -0.81}], "agreement": {"margin": 0.03, "all methods but RPBE": {"on_each_member's_sign": {"agree": 2, "disagree": 0}, "on_each_pair's_order": {"agree": 0, "disagree": 0, "too_close_to_tell": 1}}, "all methods": {"on_each_member's_sign": {"agree": 2, "disagree": 0}, "on_each_pair's_order": {"agree": 0, "disagree": 0, "too_close_to_tell": 1}}, "HSE06-D3(BJ) against r²SCAN+rVV10": {"on_each_member's_sign": {"agree": 2, "disagree": 0}, "on_each_pair's_order": {"agree": 0, "disagree": 0, "too_close_to_tell": 1}, "mean_difference": 0.1, "mean_absolute_difference_as_percent_of_the_mean_size": 11.6, "mean_absolute_difference_in_changes_between_members_as_percent_of_their_mean_size": null}, "rev-vdW-DF2 against r²SCAN+rVV10": {"on_each_member's_sign": {"agree": 2, "disagree": 0}, "on_each_pair's_order": {"agree": 0, "disagree": 0, "too_close_to_tell": 1}, "mean_difference": 0.125, "mean_absolute_difference_as_percent_of_the_mean_size": 14.5, "mean_absolute_difference_in_changes_between_members_as_percent_of_their_mean_size": null}, "ωB97M-V against r²SCAN+rVV10": {"on_each_member's_sign": {"agree": 2, "disagree": 0}, "on_each_pair's_order": {"agree": 0, "disagree": 0, "too_close_to_tell": 1}, "mean_difference": 0.05, "mean_absolute_difference_as_percent_of_the_mean_size": 5.8, "mean_absolute_difference_in_changes_between_members_as_percent_of_their_mean_size": null}, "RPBE against r²SCAN+rVV10": {"on_each_member's_sign": {"agree": 2, "disagree": 0}, "on_each_pair's_order": {"agree": 0, "disagree": 0, "too_close_to_tell": 1}, "mean_difference": 0.015, "mean_absolute_difference_as_percent_of_the_mean_size": 5.2, "mean_absolute_difference_in_changes_between_members_as_percent_of_their_mean_size": null}}}]}